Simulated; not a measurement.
{"material": "amorphous Y₀.₈Al₀.₂O₁.₅ on Ge", "family": "amorphous insulators on silicon, germanium and other cubic channels", "design": {"channel": "Ge", "host": "Y", "guest": "Al", "share": 0.2, "nitrogen": 0}, "what": "one periodic stack of amorphous Y₀.₈Al₀.₂O₁.₅ and Ge(001), with two interfaces", "formula": "Al10Y40Ge88O91", "method": "A stack is periodic, with two abrupt interfaces on Ge(001), and has no native oxide, interlayer, hydrogen or fixed charge. The insulator has just enough extra anions to take the electrons of the faces' cut bonds. The insulator was melted and quenched between the faces by the learned potential PET-MAD, with every mass set to 25 u, under restraints that keep the channel whole, its back bonds free of anions, the anions apart and the film unpolarised. Then r²SCAN relaxed it for up to about eight steps at one k-point, with the channel's inner planes held, and lined up the two sides by the potentials at their atoms. The insulator's edges are medians over 6 cells of the glass alone, which PET-MAD quenched and r²SCAN relaxed. They are from PBE0 with 1/ε∞ of exact exchange, in one snapshot of PET-MAD's zero-point and 300 K vibrations. The channel's edges are HSE06's at r²SCAN's lattice, with the valence edge raised as spin–orbit coupling raises r²SCAN's. The code is our DFT code, but for the channel's lattice and spin–orbit shift and the glass's ε∞, which are VASP's.", "check_against_measurements": {"summary": "This method failed its check, against internal photoemission from one group on 12 channels and photoemission from seven groups on silicon. Between channels, a change in the insulator's conduction edge over the channel's valence edge was 0.68 eV off (root mean square), where 0.5 was allowed and predicting no change gives 0.70. A change of insulator was 0.69 eV off for electrons, against 0.64, and 0.87 for holes, against 0.92. Without silica, both were about twice as far off as predicting no change. Against internal photoemission, the conduction edges of insulators other than silica lay 0.5 eV too low on silicon, on average, and 0.5 eV too high on germanium. Barriers for holes were 0.7 eV too high on average, and Al₂O₃'s and HfO₂'s on silicon 0.9 to 2.3 eV too high. Nine of the alloy channels weren't compared, SiGe among them. The channel's gap, which the barrier for electrons subtracts, is unchecked, as are the density, the permittivity and the bonds.", "properties": {}}, "caveats": ["The potential feels no long-range field, and it sets where the ions near the interface end up, and so the interface's dipole. Melting eight pairs again in r²SCAN moved their mean barriers by up to 0.7 eV, and the standard errors leave that out.", "A stack has a gap if r²SCAN gives it over 0.3 eV at its one k-point. The others are averaged in, and the mean is unsound if they are the majority.", "By our own rule, a cell is partly crystallised if its cations' strongest Bragg peak is over half a perfect crystal's. Glassy ones have 0.15 to 0.4 of it, and some lie between.", "The hybrid's gaps of these glasses can miss those of real films by about 2 eV either way. Silica's is 9.9 eV against a measured 8.9 (Afanas'ev and Stesmans, 2000)."], "this_stack": {"electron_barrier_ev": 3.029, "hole_barrier_ev": 2.444, "r2scan_gap_at_one_k_point_ev": 0.673}, "mean_of_all_stacks": {"electron_barrier_ev": 2.698, "hole_barrier_ev": 2.779, "percent_with_a_gap": 90.0}, "partly_crystallised": false, "strongest_bragg_peak_of_the_cations": 0.345, "mean_atom_of_the_channel_faces": {"bonds_to_insulator_anions": 2.062, "bonds_to_insulator_cations": 0.0, "bonds_along_the_face": 0.0, "share_with_under_four_bonds": 0.0}, "largest_force_left_ev_angstrom": 0.067, "quench_ps": 13.8, "structure_from_learned_potential": {"lattice_angstrom": [[11.361, 0.0, 0.0], [0.0, 11.361, 0.0], [0.0, 0.0, 32.753]], "sites_fractional": [["Ge", 0.0197, 0.0056, 0.4323], ["Ge", 0.2121, 0.2387, 0.4321], ["Ge", 0.9571, 0.4777, 0.4562], ["Ge", 0.2737, 0.7608, 0.4308], ["Ge", 0.4598, 0.0011, 0.438], ["Ge", 0.7717, 0.2621, 0.4316], ["Ge", 0.5126, 0.5245, 0.4331], ["Ge", 0.7278, 0.744, 0.437], ["Ge", 0.1027, 0.3913, 0.3944], ["Ge", 0.3635, 0.135, 0.3902], ["Ge", 0.1299, 0.8708, 0.3884], ["Ge", 0.3809, 0.626, 0.3865], ["Ge", 0.6304, 0.3818, 0.3918], ["Ge", 0.875, 0.1171, 0.3899], ["Ge", 0.6124, 0.8853, 0.3956], ["Ge", 0.8781, 0.6209, 0.3982], ["Ge", 0.0004, 0.2512, 0.348], ["Ge", 0.2506, 0.0014, 0.3461], ["Ge", 0.9973, 0.7444, 0.3493], ["Ge", 0.2451, 0.4949, 0.3485], ["Ge", 0.5019, 0.2532, 0.3489], ["Ge", 0.7443, 0.9959, 0.3487], ["Ge", 0.5043, 0.7565, 0.3469], ["Ge", 0.7557, 0.5054, 0.3486], ["Ge", 0.125, 0.125, 0.3035], ["Ge", 0.375, 0.375, 0.3035], ["Ge", 0.125, 0.625, 0.3035], ["Ge", 0.375, 0.875, 0.3035], ["Ge", 0.625, 0.125, 0.3035], ["Ge", 0.875, 0.375, 0.3035], ["Ge", 0.625, 0.625, 0.3035], ["Ge", 0.875, 0.875, 0.3035], ["Ge", 0.0, 0.0, 0.2601], ["Ge", 0.25, 0.25, 0.2601], ["Ge", 0.0, 0.5, 0.2601], ["Ge", 0.25, 0.75, 0.2601], ["Ge", 0.5, 0.0, 0.2601], ["Ge", 0.75, 0.25, 0.2601], ["Ge", 0.5, 0.5, 0.2601], ["Ge", 0.75, 0.75, 0.2601], ["Ge", 0.125, 0.375, 0.2168], ["Ge", 0.375, 0.125, 0.2168], ["Ge", 0.125, 0.875, 0.2168], ["Ge", 0.375, 0.625, 0.2168], ["Ge", 0.625, 0.375, 0.2168], ["Ge", 0.875, 0.125, 0.2168], ["Ge", 0.625, 0.875, 0.2168], ["Ge", 0.875, 0.625, 0.2168], ["Ge", 0.0, 0.25, 0.1734], ["Ge", 0.25, 0.0, 0.1734], ["Ge", 0.0, 0.75, 0.1734], ["Ge", 0.25, 0.5, 0.1734], ["Ge", 0.5, 0.25, 0.1734], ["Ge", 0.75, 0.0, 0.1734], ["Ge", 0.5, 0.75, 0.1734], ["Ge", 0.75, 0.5, 0.1734], ["Ge", 0.125, 0.125, 0.1301], ["Ge", 0.375, 0.375, 0.1301], ["Ge", 0.125, 0.625, 0.1301], ["Ge", 0.375, 0.875, 0.1301], ["Ge", 0.625, 0.125, 0.1301], ["Ge", 0.875, 0.375, 0.1301], ["Ge", 0.625, 0.625, 0.1301], ["Ge", 0.875, 0.875, 0.1301], ["Ge", 0.9989, 0.0012, 0.0852], ["Ge", 0.2569, 0.2501, 0.0854], ["Ge", 0.0036, 0.498, 0.0861], ["Ge", 0.2563, 0.747, 0.0859], ["Ge", 0.504, 0.9968, 0.0862], ["Ge", 0.756, 0.248, 0.0842], ["Ge", 0.5065, 0.4892, 0.0862], ["Ge", 0.7548, 0.7518, 0.087], ["Ge", 0.1394, 0.3839, 0.0425], ["Ge", 0.3927, 0.1299, 0.0425], ["Ge", 0.1348, 0.8819, 0.0445], ["Ge", 0.3858, 0.6159, 0.0445], ["Ge", 0.6347, 0.3721, 0.0396], ["Ge", 0.8812, 0.1273, 0.0377], ["Ge", 0.6364, 0.8783, 0.0431], ["Ge", 0.8829, 0.6307, 0.0442], ["Ge", 0.0309, 0.2482, 0.9996], ["Ge", 0.2446, 0.0265, 0.0029], ["Ge", 0.0263, 0.7412, 0.003], ["Ge", 0.2517, 0.5187, 0.9954], ["Ge", 0.5328, 0.2279, 0.9941], ["Ge", 0.7384, 0.014, 0.9945], ["Ge", 0.5291, 0.7271, 0.0064], ["Ge", 0.7396, 0.5301, 0.0011], ["Y", 0.2521, 0.512, 0.5063], ["O", 0.2621, 0.2931, 0.4805], ["O", 0.6336, 0.6308, 0.9808], ["O", 0.4384, 0.8942, 0.6576], ["O", 0.992, 0.7804, 0.9523], ["O", 0.1451, 0.1439, 0.9857], ["O", 0.177, 0.2502, 0.75], ["O", 0.8092, 0.4831, 0.954], ["Y", 0.6062, 0.8906, 0.7002], ["O", 0.1368, 0.6346, 0.9876], ["Y", 0.9319, 0.6725, 0.8453], ["Y", 0.5512, 0.2205, 0.795], ["O", 0.7478, 0.5071, 0.6358], ["Y", 0.4473, 0.3433, 0.8894], ["O", 0.7634, 0.7868, 0.4873], ["Y", 0.888, 0.2257, 0.5209], ["O", 0.8218, 0.0624, 0.5424], ["O", 0.9372, 0.0408, 0.7794], ["O", 0.5057, 0.4208, 0.6243], ["O", 0.301, 0.7827, 0.9026], ["O", 0.7863, 0.7892, 0.6851], ["O", 0.8151, 0.5678, 0.7994], ["Y", 0.1666, 0.7673, 0.5979], ["Y", 0.3965, 0.0475, 0.8566], ["O", 0.1353, 0.9326, 0.7942], ["Y", 0.7611, 0.6966, 0.621], ["O", 0.3561, 0.8683, 0.8231], ["Y", 0.9756, 0.5126, 0.5563], ["O", 0.8342, 0.368, 0.8903], ["O", 0.3205, 0.0904, 0.6045], ["Y", 0.0082, 0.9881, 0.8473], ["O", 0.8564, 0.3535, 0.5676], ["Y", 0.6967, 0.0563, 0.5946], ["O", 0.0044, 0.0144, 0.917], ["O", 0.3661, 0.124, 0.7938], ["O", 0.0146, 0.5369, 0.8997], ["O", 0.0666, 0.2174, 0.5471], ["O", 0.4851, 0.0791, 0.4833], ["O", 0.6412, 0.4075, 0.8062], ["O", 0.4896, 0.9587, 0.9074], ["Y", 0.1603, 0.65, 0.9174], ["O", 0.2987, 0.2136, 0.8786], ["O", 0.0223, 0.9549, 0.7106], ["O", 0.6865, 0.5364, 0.7294], ["O", 0.275, 0.3274, 0.6553], ["O", 0.4362, 0.8006, 0.9739], ["O", 0.2238, 0.7018, 0.4777], ["O", 0.9076, 0.3226, 0.454], ["Y", 0.6667, 0.3934, 0.5896], ["O", 0.4184, 0.5542, 0.7164], ["Y", 0.5315, 0.8113, 0.8032], ["Y", 0.2209, 0.4743, 0.617], ["O", 0.2793, 0.3527, 0.5587], ["O", 0.5581, 0.9349, 0.5792], ["O", 0.6155, 0.6323, 0.4548], ["Al", 0.9425, 0.4228, 0.9242], ["O", 0.5656, 0.7071, 0.6598], ["O", 0.4685, 0.2927, 0.9529], ["Al", 0.6783, 0.5431, 0.8328], ["O", 0.7162, 0.2363, 0.626], ["Y", 0.5764, 0.5225, 0.6755], ["Y", 0.9967, 0.1955, 0.7408], ["Y", 0.2281, 0.2549, 0.8147], ["O", 0.2433, 0.0826, 0.528], ["O", 0.5952, 0.4629, 0.8848], ["Y", 0.8798, 0.2485, 0.8398], ["Y", 0.1227, 0.0688, 0.5931], ["Al", 0.0145, 0.909, 0.7625], ["O", 0.9548, 0.3278, 0.7846], ["O", 0.7091, 0.2233, 0.4788], ["O", 0.5313, 0.2007, 0.5596], ["O", 0.3029, 0.6628, 0.6307], ["O", 0.849, 0.2786, 0.7035], ["Y", 0.4247, 0.027, 0.5478], ["Y", 0.7446, 0.0138, 0.7897], ["Y", 0.2989, 0.9511, 0.7594], ["Y", 0.3677, 0.7238, 0.6933], ["O", 0.766, 0.6032, 0.8744], ["O", 0.5604, 0.6283, 0.8137], ["Al", 0.7318, 0.4829, 0.9051], ["O", 0.6383, 0.1209, 0.9717], ["O", 0.7449, 0.2103, 0.7886], ["Y", 0.4879, 0.4887, 0.7733], ["Y", 0.1526, 0.1305, 0.9136], ["O", 0.1196, 0.7357, 0.8567], ["Al", 0.3829, 0.8789, 0.9334], ["O", 0.2763, 0.5022, 0.9432], ["O", 0.3493, 0.8909, 0.4551], ["O", 0.0369, 0.4437, 0.6185], ["O", 0.0695, 0.902, 0.5595], ["O", 0.1235, 0.1161, 0.4498], ["Y", 0.6577, 0.046, 0.8928], ["Y", 0.8814, 0.8766, 0.5365], ["Y", 0.785, 0.3939, 0.7602], ["O", 0.8106, 0.8879, 0.5996], ["Y", 0.9047, 0.3024, 0.6356], ["O", 0.2902, 0.0597, 0.7036], ["O", 0.4676, 0.1526, 0.6636], ["O", 0.8587, 0.5251, 0.4947], ["O", 0.0165, 0.3073, 0.9492], ["Y", 0.4727, 0.7747, 0.601], ["O", 0.213, 0.8083, 0.7183], ["O", 0.9764, 0.119, 0.6335], ["O", 0.0317, 0.7917, 0.6476], ["O", 0.0747, 0.4636, 0.4928], ["O", 0.431, 0.4649, 0.4739], ["O", 0.0034, 0.9311, 0.4794], ["Y", 0.1916, 0.905, 0.5068], ["Al", 0.236, 0.8378, 0.8557], ["Y", 0.7026, 0.6136, 0.5198], ["O", 0.2047, 0.9358, 0.6405], ["O", 0.6127, 0.0636, 0.7412], ["O", 0.8669, 0.6696, 0.5626], ["O", 0.2064, 0.9861, 0.8706], ["O", 0.4519, 0.833, 0.7429], ["O", 0.7112, 0.0204, 0.6637], ["O", 0.817, 0.0717, 0.8548], ["Al", 0.1252, 0.8711, 0.6812], ["O", 0.9383, 0.7864, 0.781], ["Al", 0.3482, 0.0205, 0.6545], ["O", 0.3861, 0.3712, 0.8152], ["Y", 0.3368, 0.2439, 0.7109], ["Y", 0.6462, 0.1873, 0.6908], ["Al", 0.2085, 0.237, 0.5277], ["Y", 0.4093, 0.2628, 0.6113], ["Y", 0.8887, 0.9388, 0.6579], ["O", 0.3181, 0.8485, 0.5574], ["O", 0.5461, 0.1915, 0.8659], ["O", 0.8948, 0.8397, 0.8751], ["Y", 0.5356, 0.2886, 0.5001], ["O", 0.2823, 0.9898, 0.9526], ["O", 0.6255, 0.4338, 0.5266], ["O", 0.0611, 0.1851, 0.8524], ["O", 0.5924, 0.9803, 0.8312], ["Al", 0.9149, 0.8929, 0.9249], ["O", 0.1636, 0.5899, 0.5613], ["O", 0.7797, 0.9471, 0.9473], ["O", 0.5239, 0.3135, 0.7337], ["O", 0.6167, 0.6699, 0.5755], ["Y", 0.7983, 0.6959, 0.7453], ["O", 0.6884, 0.8365, 0.7634]]}, "structure_after_r2scan": {"lattice_angstrom": [[11.361, 0.0, 0.0], [0.0, 11.361, 0.0], [0.0, 0.0, 32.753]], "sites_fractional": [["Ge", 0.013, 0.0087, 0.4307], ["Ge", 0.2045, 0.2411, 0.4299], ["Ge", 0.9416, 0.48, 0.4545], ["Ge", 0.2671, 0.7617, 0.4297], ["Ge", 0.4517, 0.0008, 0.4365], ["Ge", 0.7617, 0.2635, 0.4299], ["Ge", 0.5033, 0.5243, 0.4315], ["Ge", 0.7165, 0.7431, 0.4357], ["Ge", 0.0962, 0.3952, 0.3933], ["Ge", 0.3581, 0.136, 0.3896], ["Ge", 0.1238, 0.8723, 0.388], ["Ge", 0.3743, 0.6273, 0.3854], ["Ge", 0.6235, 0.3834, 0.3905], ["Ge", 0.8688, 0.1198, 0.3891], ["Ge", 0.6068, 0.8865, 0.3949], ["Ge", 0.8683, 0.6232, 0.3984], ["Ge", 0.9997, 0.2509, 0.3474], ["Ge", 0.2485, 0.9997, 0.3456], ["Ge", 0.9946, 0.7428, 0.3488], ["Ge", 0.2421, 0.4926, 0.3473], ["Ge", 0.4989, 0.2507, 0.3478], ["Ge", 0.7427, 0.995, 0.3477], ["Ge", 0.5022, 0.7554, 0.3462], ["Ge", 0.7531, 0.5046, 0.3478], ["Ge", 0.125, 0.125, 0.3035], ["Ge", 0.375, 0.375, 0.3035], ["Ge", 0.125, 0.625, 0.3035], ["Ge", 0.375, 0.875, 0.3035], ["Ge", 0.625, 0.125, 0.3035], ["Ge", 0.875, 0.375, 0.3035], ["Ge", 0.625, 0.625, 0.3035], ["Ge", 0.875, 0.875, 0.3035], ["Ge", 0.0, 0.0, 0.2601], ["Ge", 0.25, 0.25, 0.2601], ["Ge", 0.0, 0.5, 0.2601], ["Ge", 0.25, 0.75, 0.2601], ["Ge", 0.5, 0.0, 0.2601], ["Ge", 0.75, 0.25, 0.2601], ["Ge", 0.5, 0.5, 0.2601], ["Ge", 0.75, 0.75, 0.2601], ["Ge", 0.125, 0.375, 0.2168], ["Ge", 0.375, 0.125, 0.2168], ["Ge", 0.125, 0.875, 0.2168], ["Ge", 0.375, 0.625, 0.2168], ["Ge", 0.625, 0.375, 0.2168], ["Ge", 0.875, 0.125, 0.2168], ["Ge", 0.625, 0.875, 0.2168], ["Ge", 0.875, 0.625, 0.2168], ["Ge", 0.0, 0.25, 0.1734], ["Ge", 0.25, 0.0, 0.1734], ["Ge", 0.0, 0.75, 0.1734], ["Ge", 0.25, 0.5, 0.1734], ["Ge", 0.5, 0.25, 0.1734], ["Ge", 0.75, 0.0, 0.1734], ["Ge", 0.5, 0.75, 0.1734], ["Ge", 0.75, 0.5, 0.1734], ["Ge", 0.125, 0.125, 0.1301], ["Ge", 0.375, 0.375, 0.1301], ["Ge", 0.125, 0.625, 0.1301], ["Ge", 0.375, 0.875, 0.1301], ["Ge", 0.625, 0.125, 0.1301], ["Ge", 0.875, 0.375, 0.1301], ["Ge", 0.625, 0.625, 0.1301], ["Ge", 0.875, 0.875, 0.1301], ["Ge", 0.9971, 0.0021, 0.0857], ["Ge", 0.2554, 0.2503, 0.0857], ["Ge", 0.0016, 0.4988, 0.0863], ["Ge", 0.2534, 0.748, 0.0864], ["Ge", 0.5015, 0.9981, 0.0864], ["Ge", 0.7538, 0.2485, 0.0845], ["Ge", 0.5035, 0.4903, 0.0865], ["Ge", 0.7524, 0.7525, 0.0872], ["Ge", 0.1341, 0.3815, 0.0426], ["Ge", 0.3862, 0.1277, 0.0418], ["Ge", 0.1288, 0.8802, 0.0445], ["Ge", 0.3792, 0.6153, 0.045], ["Ge", 0.6284, 0.3697, 0.0397], ["Ge", 0.8756, 0.1242, 0.0377], ["Ge", 0.63, 0.8759, 0.0431], ["Ge", 0.876, 0.6275, 0.0439], ["Ge", 0.0251, 0.2443, 0.0005], ["Ge", 0.2364, 0.0236, 0.0028], ["Ge", 0.0178, 0.7403, 0.0038], ["Ge", 0.2417, 0.5197, 0.9965], ["Ge", 0.5256, 0.2268, 0.9937], ["Ge", 0.7304, 0.0114, 0.9946], ["Ge", 0.5212, 0.7257, 0.0066], ["Ge", 0.731, 0.5272, 0.0009], ["Y", 0.2388, 0.5105, 0.5049], ["O", 0.2509, 0.2942, 0.4792], ["O", 0.6242, 0.6277, 0.9813], ["O", 0.4241, 0.8897, 0.6566], ["O", 0.9817, 0.7758, 0.9529], ["O", 0.1373, 0.1402, 0.9851], ["O", 0.1632, 0.2398, 0.7492], ["O", 0.7949, 0.478, 0.9531], ["Y", 0.5926, 0.884, 0.6991], ["O", 0.1293, 0.6357, 0.989], ["Y", 0.9177, 0.665, 0.8443], ["Y", 0.5378, 0.2108, 0.7924], ["O", 0.7321, 0.5036, 0.6322], ["Y", 0.437, 0.3319, 0.8869], ["O", 0.7533, 0.7851, 0.4858], ["Y", 0.8745, 0.2223, 0.5189], ["O", 0.8087, 0.0602, 0.5409], ["O", 0.9221, 0.0331, 0.7788], ["O", 0.4936, 0.4135, 0.6242], ["O", 0.2878, 0.775, 0.9029], ["O", 0.772, 0.7844, 0.6836], ["O", 0.8011, 0.5597, 0.7981], ["Y", 0.1516, 0.7642, 0.5964], ["Y", 0.3842, 0.038, 0.8551], ["O", 0.1214, 0.929, 0.7925], ["Y", 0.7447, 0.6935, 0.6194], ["O", 0.3419, 0.8582, 0.8219], ["Y", 0.9597, 0.5089, 0.5545], ["O", 0.8235, 0.3602, 0.8898], ["O", 0.307, 0.087, 0.6029], ["Y", 0.9962, 0.9788, 0.8467], ["O", 0.8414, 0.3477, 0.5659], ["Y", 0.6857, 0.0513, 0.5938], ["O", 0.9921, 0.007, 0.9165], ["O", 0.3524, 0.1152, 0.7928], ["O", 0.0015, 0.5301, 0.9], ["O", 0.0525, 0.215, 0.5444], ["O", 0.4767, 0.0784, 0.4818], ["O", 0.6252, 0.4001, 0.8029], ["O", 0.4757, 0.9529, 0.907], ["Y", 0.1443, 0.6456, 0.918], ["O", 0.2872, 0.2035, 0.8776], ["O", 0.0086, 0.9517, 0.7098], ["O", 0.6852, 0.5276, 0.7251], ["O", 0.2578, 0.3245, 0.6538], ["O", 0.4269, 0.794, 0.9734], ["O", 0.217, 0.7017, 0.4764], ["O", 0.8979, 0.3239, 0.4513], ["Y", 0.6513, 0.3859, 0.5878], ["O", 0.4077, 0.5496, 0.7155], ["Y", 0.5172, 0.802, 0.8015], ["Y", 0.2029, 0.4719, 0.6156], ["O", 0.2632, 0.3494, 0.5577], ["O", 0.5429, 0.936, 0.5786], ["O", 0.6047, 0.6322, 0.4533], ["Al", 0.929, 0.416, 0.9244], ["O", 0.5509, 0.7025, 0.6584], ["O", 0.4644, 0.2888, 0.9514], ["Al", 0.6636, 0.5333, 0.8313], ["O", 0.7025, 0.2308, 0.6252], ["Y", 0.565, 0.5175, 0.6743], ["Y", 0.9826, 0.1852, 0.7393], ["Y", 0.2128, 0.2451, 0.8139], ["O", 0.2308, 0.0808, 0.5262], ["O", 0.5854, 0.4527, 0.8814], ["Y", 0.8669, 0.2384, 0.839], ["Y", 0.1094, 0.0654, 0.5911], ["Al", 0.0004, 0.903, 0.7614], ["O", 0.9425, 0.3171, 0.7839], ["O", 0.6972, 0.2257, 0.4768], ["O", 0.515, 0.2034, 0.5576], ["O", 0.2872, 0.659, 0.6293], ["O", 0.8367, 0.2705, 0.7024], ["Y", 0.4124, 0.0278, 0.5462], ["Y", 0.7304, 0.0055, 0.7887], ["Y", 0.2848, 0.9448, 0.7579], ["Y", 0.3543, 0.7178, 0.6918], ["O", 0.7523, 0.5955, 0.8727], ["O", 0.547, 0.6194, 0.8112], ["Al", 0.7196, 0.4754, 0.9036], ["O", 0.63, 0.1179, 0.9727], ["O", 0.7317, 0.2021, 0.7879], ["Y", 0.4687, 0.4788, 0.7727], ["Y", 0.1415, 0.1207, 0.9128], ["O", 0.1081, 0.7256, 0.8557], ["Al", 0.3709, 0.8719, 0.9332], ["O", 0.2625, 0.5014, 0.9444], ["O", 0.344, 0.8898, 0.4537], ["O", 0.0198, 0.4394, 0.6165], ["O", 0.0566, 0.8986, 0.5573], ["O", 0.1174, 0.1182, 0.4475], ["Y", 0.6447, 0.0361, 0.8913], ["Y", 0.8686, 0.8753, 0.535], ["Y", 0.7741, 0.3864, 0.7591], ["O", 0.798, 0.8847, 0.5981], ["Y", 0.8893, 0.2973, 0.6343], ["O", 0.2749, 0.0539, 0.702], ["O", 0.4509, 0.1482, 0.6621], ["O", 0.8429, 0.5214, 0.4936], ["O", 0.0026, 0.3035, 0.9508], ["Y", 0.4572, 0.7747, 0.5997], ["O", 0.1988, 0.8033, 0.7164], ["O", 0.9613, 0.1136, 0.6312], ["O", 0.0185, 0.79, 0.6463], ["O", 0.0617, 0.4685, 0.4899], ["O", 0.4197, 0.4646, 0.4718], ["O", 0.9931, 0.935, 0.4778], ["Y", 0.1804, 0.9021, 0.5051], ["Al", 0.2247, 0.8275, 0.8558], ["Y", 0.6881, 0.6126, 0.5188], ["O", 0.1907, 0.9333, 0.6387], ["O", 0.5981, 0.059, 0.7404], ["O", 0.8519, 0.6662, 0.5611], ["O", 0.194, 0.976, 0.87], ["O", 0.4375, 0.8273, 0.7415], ["O", 0.6967, 0.0151, 0.6627], ["O", 0.8042, 0.0618, 0.8539], ["Al", 0.1124, 0.8695, 0.6798], ["O", 0.9248, 0.7799, 0.7802], ["Al", 0.3346, 0.0167, 0.6529], ["O", 0.3696, 0.3633, 0.8153], ["Y", 0.3204, 0.2385, 0.7092], ["Y", 0.6299, 0.1817, 0.6891], ["Al", 0.1949, 0.2349, 0.5257], ["Y", 0.3921, 0.2607, 0.6099], ["Y", 0.875, 0.9338, 0.6568], ["O", 0.3042, 0.8472, 0.5561], ["O", 0.5341, 0.1808, 0.8639], ["O", 0.8828, 0.8305, 0.8755], ["Y", 0.5218, 0.29, 0.4981], ["O", 0.2708, 0.9824, 0.9528], ["O", 0.6105, 0.434, 0.5252], ["O", 0.0487, 0.1752, 0.8519], ["O", 0.5792, 0.9692, 0.8305], ["Al", 0.903, 0.8862, 0.9249], ["O", 0.1481, 0.5866, 0.5599], ["O", 0.769, 0.9426, 0.9476], ["O", 0.5058, 0.3067, 0.7325], ["O", 0.6012, 0.6738, 0.5734], ["Y", 0.786, 0.6885, 0.7437], ["O", 0.6741, 0.8288, 0.7619]]}, "definitions": "The barrier for holes is the channel's valence edge less the insulator's, and that for electrons is the insulator's conduction edge less the channel's. By our own rule, the glass's valence edge passes over one filled level for every 20 anions, which in oxides usually puts it 0.2 to 0.7 eV under the highest, and with nitrogen can put it further. Its conduction edge passes over up to as many empty levels that are spread over fewer than ten atoms.", "run_times": ["r²SCAN and HSE06 on the channel's crystal in our DFT code (8 atoms): 44 s on 16 vCPUs (Intel Xeon).", "melt, quench and vibrations of the glass with PET-MAD, 6 runs (100 atoms): 1,628 to 1,835 s each on 4 vCPUs (AMD EPYC, Intel Xeon).", "r²SCAN relaxation of the glass in our DFT code, 6 runs (100 atoms): 88 to 340 s each on 16 vCPUs (AMD EPYC, Intel Xeon).", "levels of the glass in our DFT code, once with HSE06 and twice with dielectric-dependent PBE0, 6 runs (100 atoms): 212 to 380 s each on 16 vCPUs (AMD EPYC, Intel Xeon).", "melt and quench of the insulator on the channel with PET-MAD, 10 runs (229 atoms): 599 to 1,861 s each on 16 vCPUs (AMD EPYC, Intel Xeon).", "r²SCAN relaxation of the stack in our DFT code, 10 runs (229 atoms): 166 to 407 s each on 16 vCPUs (AMD EPYC, Intel Xeon)."]}